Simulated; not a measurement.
{"formula": "WMoTe2Se2", "space_group": "P-6m2", "property": "point defect", "of": {"defect": "interstitial H"}, "method": {"name": "HSE06 supercell at one k-point, with the atoms held where r²SCAN+rVV10 left them after a search in PBEsol, and corrected for its size", "program": "VASP 6.6.1, with our DFT code for the band gap and the permittivities, and pydefect 0.10.1 for the correction", "known_error": "Hydrogen's levels were 0.09 eV from measured ones on average in eight semiconductors."}, "notes": ["Charges from +1 to −1 were calculated, in a supercell of 54 atoms whose images lie 10.2 Å apart. There, at one mean-value k-point, away from Γ, VASP relaxed twelve defect structures with PBEsol, and then, with r²SCAN+rVV10, the best at each charge that the defect held. A relaxation stops, often at its first step in the second functional, once it is predicted to gain under 4 meV more in the first or 8 meV in the second, and that gain is counted. One that runs out of steps may have up to 50 meV left. The size correction (after Kumagai and Oba) uses a static permittivity of 7.5 to 18.2 by axis.", "Only its likeliest places were calculated, so a lower one may have been missed. Only the nearest neighbours are listed, so longer bonds may be left out.", "A shallow level's depth isn't the hybrid's own, since the model takes its mass and permittivity from the study in r²SCAN.", "The remaining notes are on the crystal's structure and ground state.", "Without spin–orbit coupling, a narrow gap in r²SCAN+rVV10 of a compound of Sb, Te, Hg or Tl can be too wide as well as too narrow.", "With spin–orbit coupling a gap in r²SCAN+rVV10 is usually too narrow, so it needn't be nearer the real one than the gap without."], "caution": "Some of these results are doubtful; see the notes after them.", "values": {"host_band_gap_eV": 1.06, "stable_charges": [1, 0], "transition_levels": [{"charges": "+1/0", "above_valence_band_eV": 1.02, "below_conduction_band_eV": 0.03, "kind": "shallow donor"}]}, "structure": {"cell": {"a": 3.412, "c": 13.708}, "sites": [["W", "1a", 0, 0, 0], ["Mo", "1d", "1/3", "2/3", 0.5], ["Te", "2g", 0, 0, 0.3655], ["Se", "2h", "1/3", "2/3", 0.1187]], "relaxed_in": "r²SCAN+rVV10", "starting_structure": "a calculated one from the Alexandria database"}, "ground_state": {"method": "r²SCAN+rVV10", "program": "our DFT code", "energy_above_hull_meV_per_atom": 35, "magnetic_order": "none"}, "notes_on_the_results": {"notes": ["VASP then ran HSE06 on two of the defect's structures and on the perfect cell, with the atoms held. Those are the states that were stable in r²SCAN or might become so, and the hybrid hasn't tested any other charge. The valence-band top is the perfect cell's highest level, moved by r²SCAN's step from its k-point to the true top, and the gap of 1.1 eV is HSE06's by our DFT code. These values leave out spin–orbit coupling, which narrows the ground state's gap by 0.13 eV.", "As the Fermi level rises through the gap, the defect's charge goes from +1 to 0. (+1/0) is shallow: no deeper state of its electron was found, and a hydrogen-like model with a calculated band mass of 0.46 free-electron masses binds it by roughly 0.034 eV. No negative state was found to be stable in the gap.", "Counting from the valence-band top, the study from r²SCAN+rVV10's energies, in the same gap, has (+1/0) shallow, about 0.034 eV from the conduction-band bottom by a hydrogen-like model.", "At a charge of +1, it has 3 Mo at 1.95 Å.", "In HSE06 some of the charge is in a band at a charge of 0, so that state is left out.", "These further numbers aren't settled. A state at a charge of 0 isn't counted, since some of the charge is in a band. If it is counted, then by HSE06's own states, at +1 and 0, (+1/0) lies 0.16 eV inside the conduction band. The energy of so spread an electron depends on the cell. At its one k-point, the perfect crystal's lowest empty level lies 0.47 eV above the conduction-band bottom, and the electron gains up to 0.11 eV by exchange with itself."]}, "run_times": {"this_property": ["Our DFT code, r²SCAN single point, 2 runs (6 atoms): 8 s (98 k-points) and 11 s (363 k-points) on 4 vCPUs (AMD EPYC).", "Our DFT code, r²SCAN single point with band energies, 2 runs (6 atoms, 243 k-points): 10 s (bands at 18 k-points) and 21 s (bands at 98 k-points) on 4 vCPUs (AMD EPYC).", "Our DFT code, HSE06 single point with band energies (6 atoms, 128 k-points, bands at 3 k-points): 1.7 min on 16 vCPUs (Intel Xeon).", "Our DFT code, HSE06 single point (6 atoms, 128 k-points): 29 s on 16 vCPUs (AMD EPYC).", "Our DFT code, r²SCAN single point with band energies (6 atoms, 243 k-points, bands at 4 k-points): 10 s on 4 vCPUs (Intel Xeon).", "Our DFT code, r²SCAN DFPT Γ-point phonons, permittivity and Born charges with their ground state (6 atoms, 363 k-points, further k-points of its own for the field's response): 38 s on 16 vCPUs (AMD EPYC).", "pydefect, finite-size charge corrections, 13 runs: 2 to 5 s each on 4 vCPUs (AMD EPYC), summing to 34 s.", "Its runs, timed or not, include those on the perfect crystal, and the semilocal search for the defect's structures."]}}